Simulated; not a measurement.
{"material": "amorphous HfSiO₄", "defect": "As in place of Si", "method": "These results are calculated by density functional theory, in the hybrid HSE06 unless a key names another functional. The film is modelled by 6 periodic cells, with no surface, which were chosen from 8 for a low energy, a wide gap and few dangling bonds. First the learned potential PET-MAD-S 1.6 quenched them from the melt at about 70 K/ps, with springs to keep hot anions from pairing. r²SCAN then aged each by keeping whichever of over 100 local disturbances lowered it, and r²SCAN+rVV10 relaxed it to zero stress. Plain r²SCAN then relaxed its atoms once more. Each site is a random Si atom of a cell. The film only relaxes about the defect, and isn't melted or annealed with it, so an impurity that was there during growth may be bonded otherwise. Our plane-wave PAW DFT code relaxed each charge at fixed volume and spin, first in r²SCAN (500 eV) from distorted starts and from the neighbouring charges' structures, and then in HSE06 (450 eV) from the best of those, at Γ. Spin–orbit coupling and zero-point motion are left out. Charged cells have Kumagai and Oba's correction, and vertical levels that of Gake et al., both in our own code, with the film's dielectric constants from perturbation theory in r²SCAN, at Γ in one to three of its cells.", "known_error": "In our tests, mostly on vacancies, H and main-group guests in oxides and nitrides, a site's thermodynamic level in HSE06 moved by 0.05 eV in VASP at the same structures (root mean square), by 0.2 in a cell four times as large, and by 0.2 with 60% more starts, which moved a mean of six sites by 0.1. Most hardly moved, and a few by 1 eV or more. Those starts moved HSE06's vertical levels by 0.4 eV, and formation energies in both HSE06 and r²SCAN by 0.2, apart from two sites in Si₃N₄. Where we compared them, HSE06's gaps of such cells lay from about 1.5 eV under measured ones (SiO₂ and AlN) to about 1 over (Nb₂O₅), so whether a level near an edge is in a real film's gap isn't settled.", "check_against_measurements": "In HSE06, eleven vertical levels in amorphous oxides were 0.9 eV from measured absorption, photoemission and detrapping energies (root mean square), which misses our bar of 0.6, though an absorption also has the attraction that these leave out. The error in a change was 1.2 eV, against 2.1 for predicting none. HSE06's thermodynamic levels in two silicate glasses failed against redox potentials in melts: under 80% of pairs were in order, and changes were worse than predicting none. A melt compensates each charge and these cells don't, and the errors follow the defect's charge, by about 1 eV for each unit.", "definitions": "A level is the Fermi level at which two relaxed charges are equal in energy, whatever barrier lies between them. A vertical level keeps the atoms of its first charge, and has no attraction between electron and hole. Each method's edges are its own highest filled and lowest empty levels of the same cell with nothing added. They can be tail states, and they and the film's own traps can lie on the miscoordinated atoms that a fast quench leaves. U is the level at which a charge gains an electron less that at which it loses one. It is given only at sites where every carrier is on or beside the defect, and the spin on the As changes in both steps with no bond between anions made or broken, so its mean needn't be the difference of the mean levels. A carrier counts as spread if under about half of it lies in a sphere of 15 atoms' volume. So small a cell can't hold a shallow, hydrogen-like state. A state with no unpaired electron is spin-restricted. Each method has its own state of each charge, which is the lowest that it found, except that one with a spread carrier has to be 0.7 eV lower to count, and one with a carrier trapped elsewhere 0.5 eV. Charges that weren't tried can be lower, as the film itself can trap further carriers. A bond is any contact within 0.45 Å of the covalent radii's sum that no third atom bridges at over 80°. Formation energies have the Fermi level at the method's own valence edge, and exchange atoms with black As and Si. They leave out what the glass itself gained, where undoing the defect shows a gain. If the As held all the change, its formal valence would be the charge plus 4. An atom's spin or share is that in its Voronoi cell.", "charges_tried": ["+1", "0", "−1"], "site": "1 of 6", "place_angstrom": [6.59, 3.31, 3.01], "bonds_of_the_Si_that_was_there_in_r2scan": "O at 1.61, O at 1.61, O at 1.62, O at 1.63 Å", "the_host_cells_atoms_by_number_of_bonds_in_r2scan": {"Hf": {"5": 2, "6": 12, "7": 2, "8": 2}, "O": {"2": 36, "3": 31, "4": 5}, "Si": {"4": 17, "5": 1}}, "structure_before_relaxing_made_from_the_r2scan_host": {"lattice_angstrom": [[11.572, 0.355, 0.356], [0.357, 11.033, -0.283], [0.352, -0.285, 11.253]], "positions_angstrom": {"Hf1": [3.25, 3.2, 6.67], "Hf2": [8.77, 5.44, 6.01], "Hf3": [0.59, 6.2, 6.61], "Hf4": [2.67, 8.62, 6.15], "Hf5": [2.84, 6.57, 9.41], "Hf6": [0.67, 9.71, -0.12], "Hf7": [3.5, 2.41, 3.36], "Hf8": [0.32, 1.63, 1.77], "Hf9": [6.57, 3.13, 6.55], "Hf10": [3.47, 0.75, 0.31], "Hf11": [0.49, 3.52, 4.79], "Hf12": [5.27, 6.72, 6.67], "Hf13": [10.59, 7.65, 10.1], "Hf14": [1.68, 0.74, 9.2], "Hf15": [11.48, 4.37, 10.07], "Hf16": [1.31, 0.48, 5.88], "Hf17": [6.05, 4.79, 9.26], "Hf18": [9.54, 1.51, 6.75], "O19": [0.95, 11.45, 3.17], "O20": [2.25, 2.2, 5.0], "O21": [1.36, 9.3, 1.7], "O22": [9.23, 7.22, 6.86], "O23": [10.44, 0.63, 1.52], "O24": [2.72, 4.37, 1.02], "O25": [3.57, 7.61, -0.39], "O26": [12.03, 2.6, 9.55], "O27": [6.79, 7.86, 6.3], "O28": [2.51, 6.87, 7.48], "O29": [1.27, 7.74, 10.05], "O30": [8.77, 8.81, 4.76], "O31": [7.35, 1.3, 6.93], "O32": [4.82, 6.25, 8.56], "O33": [0.79, 5.78, 1.98], "O34": [4.19, 7.6, 5.08], "O35": [7.98, 6.93, 1.69], "O36": [8.7, 7.55, 10.51], "O37": [-0.24, 2.93, 3.08], "O38": [8.14, 6.01, 4.29], "O39": [10.87, 5.4, 5.78], "O40": [4.35, 8.7, 7.47], "O41": [11.38, 2.32, 6.17], "O42": [5.96, 10.83, 7.88], "O43": [2.33, 1.64, 7.45], "O44": [4.88, 3.63, 7.69], "O45": [1.59, -0.82, 7.57], "O46": [10.54, 9.04, 8.75], "O47": [7.94, 2.31, 10.97], "O48": [0.63, 8.27, 6.69], "O49": [7.37, 4.51, 2.29], "O50": [1.61, 0.21, 11.35], "O51": [9.88, 5.38, 2.55], "O52": [4.13, 5.16, 5.46], "O53": [1.75, 9.58, 4.54], "O54": [8.53, -0.8, 2.84], "O55": [9.13, 0.39, 5.13], "O56": [3.86, 10.68, 9.33], "O57": [8.26, 9.83, 7.06], "O58": [7.31, 3.33, 8.68], "O59": [2.26, 4.65, 9.83], "O60": [8.8, 3.46, 6.42], "O61": [4.78, 4.02, 10.45], "O62": [3.35, 6.24, 2.9], "O63": [3.01, 2.12, 10.37], "O64": [1.59, 4.37, 6.51], "O65": [11.44, 6.11, 8.83], "O66": [4.05, 9.95, 0.64], "O67": [9.31, 1.62, 8.73], "O68": [11.15, 5.99, 11.46], "O69": [11.04, 9.53, 3.81], "O70": [12.18, 10.65, 9.55], "O71": [4.76, 1.98, 5.74], "O72": [7.08, 1.96, 2.25], "O73": [11.33, 11.1, 6.94], "O74": [7.05, 5.64, 10.69], "O75": [2.15, 4.15, 3.54], "O76": [9.59, 4.01, 9.84], "O77": [5.38, 1.24, 0.36], "O78": [3.33, -0.32, 5.83], "O79": [6.33, 10.63, 5.29], "O80": [10.3, 9.41, 0.4], "O81": [6.86, 3.3, 4.59], "O82": [6.02, 8.14, 0.68], "O83": [4.99, 3.48, 2.77], "O84": [5.7, 8.91, 9.7], "O85": [4.37, 0.65, 3.6], "O86": [2.46, 1.77, 1.84], "O87": [7.9, 0.17, 0.53], "O88": [1.85, 6.72, 5.0], "O89": [11.48, 3.96, 0.87], "O90": [6.81, 5.27, 6.91], "Si91": [7.07, 10.86, 6.71], "Si92": [3.26, 3.67, 10.72], "Si93": [2.26, 5.2, 2.3], "Si94": [9.12, -0.37, 1.41], "Si95": [0.91, 9.81, 3.16], "Si96": [11.12, 5.43, 1.56], "Si97": [4.96, 9.76, 8.54], "Si98": [8.31, 8.41, 6.26], "Si99": [9.52, 10.05, 4.04], "Si100": [4.74, 8.7, -0.11], "Si101": [7.26, 7.19, 0.26], "Si102": [11.75, 9.94, 8.05], "Si103": [6.94, 1.49, 0.7], "Si104": [8.58, 2.77, 9.56], "Si105": [3.35, 6.29, 4.53], "Si106": [4.61, 0.39, 5.17], "Si107": [8.31, 5.74, 2.7], "As108": [6.59, 3.31, 3.01]}}, "gap_in_hse06_ev": 5.88, "gap_in_r2scan_ev": 4.72, "levels": [{"charges": "+1/0", "above_valence_edge_in_hse06_ev": 4.25, "below_conduction_edge_in_hse06_ev": 1.63, "above_valence_edge_in_r2scan_ev": 3.2}, {"charges": "0/−1", "above_valence_edge_in_hse06_ev": 1.65, "below_conduction_edge_in_hse06_ev": 4.23, "above_valence_edge_in_r2scan_ev": 0.9}, {"charges": "+1/−1", "above_valence_edge_in_hse06_ev": 2.95, "below_conduction_edge_in_hse06_ev": 2.93, "above_valence_edge_in_r2scan_ev": 2.05}], "vertical_levels": [{"from_charge": "0", "to_charge": "+1", "above_valence_edge_in_hse06_ev": -0.2, "below_conduction_edge_in_hse06_ev": 6.08, "notes_on_hse06": ["Here it lies within the valence band."]}, {"from_charge": "0", "to_charge": "−1", "above_valence_edge_in_hse06_ev": 3.14, "below_conduction_edge_in_hse06_ev": 2.74}, {"from_charge": "−1", "to_charge": "0", "above_valence_edge_in_hse06_ev": 0.41, "below_conduction_edge_in_hse06_ev": 5.47}], "u_by_charge_in_hse06_ev": {"0": -2.59}, "states_in_hse06": [{"charge": "+1", "unpaired_electrons": 0, "lowest_of_the_charges_tried_at_fermi_levels": "below 2.95 eV", "formation_energy_in_r2scan_ev": 3.36, "correction_included_in_hse06_ev": 0.29, "bonds_of_the_added_As": "O at 1.64, O at 1.68, O at 1.68, O at 1.68 Å", "unpaired_electrons_tried_in_either_method": [0], "starts": {"HSE06": 1, "r²SCAN": 10}, "largest_force_ev_per_angstrom": 0.017, "relaxed_positions_of_atoms_that_moved_over_0.15_angstrom": {"Hf4": [2.54, 8.59, 6.27], "Hf5": [2.92, 6.49, 9.5], "Hf7": [3.46, 2.74, 3.13], "Hf9": [6.61, 3.13, 6.7], "Hf13": [10.53, 7.55, 10.22], "Hf14": [1.66, 0.68, 9.04], "Hf16": [1.57, 0.52, 5.67], "O20": [2.39, 2.36, 4.87], "O24": [2.83, 4.34, 1.16], "O25": [3.45, 7.92, -0.46], "O27": [6.79, 7.86, 6.13], "O29": [1.21, 7.59, 10.1], "O32": [4.94, 6.49, 8.55], "O33": [0.82, 5.89, 1.77], "O35": [7.78, 6.82, 1.82], "O36": [8.66, 7.43, 10.67], "O38": [8.06, 5.88, 4.36], "O42": [5.92, 10.86, 7.72], "O44": [4.86, 3.76, 7.76], "O45": [1.74, -0.63, 7.34], "O46": [10.27, 8.96, 8.89], "O48": [0.58, 8.24, 6.92], "O49": [7.77, 4.29, 2.28], "O51": [9.98, 5.57, 2.71], "O58": [7.17, 3.3, 8.79], "O59": [1.9, 4.69, 10.06], "O61": [4.29, 4.76, 10.26], "O62": [3.28, 6.4, 2.92], "O63": [3.14, 2.27, 10.37], "O65": [11.3, 6.04, 8.87], "O66": [4.18, 10.1, 0.67], "O68": [10.95, 5.89, 11.49], "O70": [12.26, 10.47, 9.44], "O71": [4.91, 2.08, 5.91], "O72": [7.09, 1.8, 2.25], "O73": [11.08, 10.94, 7.07], "O74": [6.94, 5.53, 10.8], "O75": [2.06, 4.35, 3.56], "O78": [3.45, -0.1, 5.42], "O79": [6.43, 10.78, 5.12], "O83": [5.13, 3.77, 2.64], "O85": [4.66, 1.23, 3.52], "Si92": [3.1, 3.81, 10.78], "Si93": [2.22, 5.35, 2.28], "Si101": [7.15, 7.1, 0.35], "Si102": [11.41, 9.81, 8.15], "Si106": [4.79, 0.66, 5.03]}}, {"charge": "0", "unpaired_electrons": 1, "carriers": "on or beside the defect", "formation_energy_in_r2scan_ev": 6.56, "bonds_of_the_added_As": "O at 1.71, O at 1.71, O at 1.72 Å", "atoms_with_most_spin": [{"atom": "As108", "spin": 0.42}, {"atom": "O81", "spin": 0.15, "from_the_added_atom_angstrom": 2.7, "bonds": "Hf at 2.06, Hf at 2.12, Hf at 2.36 Å"}, {"atom": "O83", "spin": 0.12, "from_the_added_atom_angstrom": 1.7, "bonds": "As at 1.71, Hf at 2.03 Å"}, {"atom": "O49", "spin": 0.11, "from_the_added_atom_angstrom": 1.7, "bonds": "Si at 1.64, As at 1.71 Å"}], "other_minima": [{"uncorrected_energy_over_this_in_hse06_ev": 0.08, "unpaired_electrons": 1}], "unpaired_electrons_tried_in_either_method": [1], "starts": {"HSE06": 2, "r²SCAN": 20}, "largest_force_ev_per_angstrom": 0.025, "relaxed_positions_of_atoms_that_moved_over_0.15_angstrom": {"Hf2": [8.62, 5.3, 6.1], "Hf3": [0.33, 6.09, 6.67], "Hf4": [2.43, 8.46, 6.37], "Hf5": [3.05, 6.69, 9.29], "Hf6": [1.17, 9.46, -0.22], "Hf7": [3.44, 3.0, 3.11], "Hf9": [6.62, 3.04, 6.93], "Hf10": [3.56, 1.06, 0.18], "Hf11": [0.39, 3.4, 4.82], "Hf12": [5.49, 6.04, 6.37], "Hf13": [10.58, 7.62, 10.32], "Hf14": [1.63, 0.61, 8.95], "Hf16": [1.65, 0.49, 5.55], "Hf17": [6.08, 5.05, 9.29], "Hf18": [9.53, 1.35, 6.77], "O19": [1.2, 11.38, 3.12], "O20": [2.39, 2.43, 4.83], "O22": [9.39, 7.16, 6.67], "O23": [10.41, 0.85, 1.57], "O24": [2.83, 4.57, 1.15], "O25": [3.2, 8.36, -0.45], "O27": [6.91, 7.34, 5.96], "O28": [2.27, 6.58, 7.5], "O29": [1.21, 7.51, 9.98], "O30": [8.79, 8.73, 4.57], "O31": [7.29, 1.1, 7.09], "O32": [5.0, 6.52, 8.3], "O33": [0.75, 6.05, 1.66], "O34": [4.06, 7.39, 5.42], "O35": [7.61, 6.77, 1.92], "O36": [8.73, 7.69, 11.0], "O37": [-0.29, 2.79, 3.1], "O38": [8.32, 5.95, 4.32], "O39": [10.71, 5.13, 5.88], "O40": [3.64, 8.7, 8.06], "O41": [11.44, 2.08, 6.14], "O42": [5.65, 10.39, 7.36], "O43": [2.41, 1.7, 7.34], "O44": [4.84, 4.05, 7.62], "O45": [1.68, -0.63, 7.22], "O46": [10.18, 8.94, 8.94], "O47": [8.18, 2.33, 11.15], "O48": [0.49, 8.2, 6.94], "O49": [7.8, 4.2, 2.42], "O50": [1.74, 0.18, 11.19], "O51": [9.97, 5.53, 2.55], "O52": [3.84, 4.94, 5.16], "O53": [1.86, 9.46, 4.55], "O54": [8.69, -0.85, 2.73], "O56": [3.97, 11.05, 9.21], "O57": [8.03, 9.54, 6.85], "O58": [7.03, 3.19, 9.02], "O59": [1.95, 4.8, 9.93], "O60": [8.65, 3.26, 6.42], "O61": [4.3, 5.15, 10.29], "O62": [3.16, 6.5, 2.98], "O63": [3.42, 2.56, 10.43], "O64": [1.43, 4.29, 6.53], "O65": [11.19, 6.07, 8.85], "O66": [4.22, 10.34, 0.75], "O68": [10.93, 5.85, 11.38], "O70": [12.32, 10.37, 9.4], "O71": [4.96, 2.08, 6.02], "O72": [7.09, 1.76, 2.25], "O73": [10.93, 10.85, 7.15], "O75": [1.84, 4.41, 3.44], "O77": [5.54, 1.33, 0.17], "O78": [3.51, -0.03, 5.23], "O79": [6.46, 10.84, 4.95], "O80": [10.64, 9.52, 0.39], "O81": [6.52, 4.45, 5.43], "O82": [5.78, 8.14, 0.67], "O83": [5.17, 3.87, 2.48], "O84": [5.66, 9.15, 9.73], "O85": [4.75, 1.56, 3.56], "O86": [2.52, 1.94, 1.77], "O87": [8.03, 0.11, 0.46], "O88": [1.62, 6.73, 5.08], "O90": [7.18, 5.29, 7.59], "Si91": [6.97, 10.7, 6.49], "Si92": [3.16, 4.08, 10.76], "Si93": [2.11, 5.51, 2.27], "Si94": [9.32, -0.34, 1.35], "Si97": [4.76, 9.77, 8.54], "Si98": [8.31, 8.19, 6.01], "Si100": [4.67, 9.04, -0.06], "Si101": [7.14, 7.26, 0.45], "Si102": [11.34, 9.75, 8.2], "Si103": [7.07, 1.41, 0.64], "Si105": [3.11, 6.31, 4.61], "Si106": [4.84, 0.79, 4.98]}}, {"charge": "−1", "unpaired_electrons": 0, "carriers": "on or beside the defect", "lowest_of_the_charges_tried_at_fermi_levels": "above 2.95 eV", "formation_energy_in_r2scan_ev": 7.46, "correction_included_in_hse06_ev": 0.04, "bonds_of_the_added_As": "O at 1.75, O at 1.75, O at 1.79 Å", "unpaired_electrons_tried_in_either_method": [0, 2], "starts": {"HSE06": 1, "r²SCAN": 30}, "largest_force_ev_per_angstrom": 0.025, "relaxed_positions_of_atoms_that_moved_over_0.15_angstrom": {"Hf2": [8.61, 5.36, 6.15], "Hf3": [0.32, 6.12, 6.68], "Hf4": [2.44, 8.5, 6.38], "Hf5": [3.04, 6.66, 9.32], "Hf6": [1.16, 9.48, -0.22], "Hf7": [3.5, 2.84, 3.17], "Hf9": [6.6, 3.06, 6.88], "Hf10": [3.59, 1.07, 0.17], "Hf12": [5.52, 6.16, 6.42], "Hf13": [10.57, 7.62, 10.35], "Hf14": [1.62, 0.63, 8.98], "Hf16": [1.65, 0.5, 5.6], "Hf17": [6.1, 5.05, 9.3], "O19": [1.24, 11.41, 3.13], "O20": [2.4, 2.39, 4.91], "O21": [1.49, 9.22, 1.71], "O22": [9.46, 7.22, 6.64], "O23": [10.44, 0.86, 1.56], "O24": [2.83, 4.58, 1.14], "O25": [3.2, 8.36, -0.48], "O27": [6.96, 7.44, 5.96], "O28": [2.27, 6.64, 7.53], "O29": [1.21, 7.51, 10.01], "O30": [8.83, 8.79, 4.55], "O31": [7.34, 1.14, 7.04], "O32": [4.95, 6.52, 8.34], "O33": [0.74, 5.97, 1.8], "O34": [4.06, 7.46, 5.41], "O35": [7.57, 6.74, 1.98], "O36": [8.73, 7.63, 11.04], "O38": [8.35, 5.92, 4.34], "O39": [10.73, 5.14, 5.9], "O40": [3.7, 8.78, 7.97], "O41": [11.45, 2.1, 6.16], "O42": [5.76, 10.48, 7.46], "O44": [4.87, 3.99, 7.69], "O45": [1.56, -0.6, 7.26], "O46": [10.19, 8.93, 8.96], "O47": [8.17, 2.34, 11.11], "O48": [0.48, 8.23, 6.94], "O49": [7.73, 4.15, 2.42], "O50": [1.74, 0.19, 11.18], "O52": [3.86, 5.0, 5.31], "O54": [8.68, -0.8, 2.7], "O56": [3.96, 11.06, 9.21], "O57": [8.11, 9.59, 6.86], "O58": [7.07, 3.22, 8.96], "O59": [1.97, 4.79, 9.92], "O60": [8.65, 3.32, 6.46], "O61": [4.3, 5.15, 10.31], "O62": [3.18, 6.46, 3.02], "O63": [3.42, 2.55, 10.41], "O64": [1.44, 4.31, 6.56], "O65": [11.19, 6.08, 8.86], "O66": [4.22, 10.33, 0.74], "O68": [11.02, 5.87, 11.41], "O70": [12.28, 10.39, 9.43], "O71": [4.96, 2.09, 5.94], "O72": [7.07, 1.66, 2.18], "O73": [10.84, 10.84, 7.16], "O74": [7.05, 5.67, 10.84], "O75": [1.93, 4.33, 3.5], "O77": [5.55, 1.29, 0.07], "O78": [3.53, -0.12, 5.54], "O79": [6.47, 10.79, 4.99], "O80": [10.65, 9.52, 0.41], "O81": [6.53, 4.62, 5.59], "O82": [5.77, 8.12, 0.67], "O83": [5.2, 3.64, 2.69], "O84": [5.67, 9.15, 9.73], "O85": [4.54, 1.2, 3.55], "O86": [2.52, 1.94, 1.72], "O87": [8.08, 0.12, 0.38], "O88": [1.64, 6.75, 5.1], "O90": [7.24, 5.51, 7.72], "Si91": [7.03, 10.72, 6.52], "Si92": [3.18, 4.08, 10.77], "Si93": [2.15, 5.44, 2.33], "Si94": [9.33, -0.31, 1.33], "Si97": [4.8, 9.82, 8.54], "Si98": [8.38, 8.25, 6.0], "Si100": [4.67, 9.03, -0.07], "Si101": [7.12, 7.21, 0.5], "Si102": [11.32, 9.76, 8.21], "Si103": [7.08, 1.4, 0.59], "Si105": [3.14, 6.32, 4.66], "Si106": [4.8, 0.68, 5.04], "Si107": [8.33, 5.59, 2.8], "As108": [6.75, 2.98, 3.29]}}]}